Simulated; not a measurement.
{"formula": "Ba4SeS3", "space_group": "Cmmm", "property": "doping limits", "method": {"name": "r²SCAN+rVV10 supercells of the charged native defects, at one k-point, corrected for their size, and set against HSE06's band edges", "program": "VASP 6.6.1, with our DFT code for the band edges and the permittivity, and pydefect 0.10.1 for the correction", "known_error": "Where two crystals' limits differed by 0.75 eV or more, the one with the lower value had reached the higher measured carrier density in 26 of 26 p-type pairs, mostly against three oxides, and 36 of 47 n-type ones, and in wide gaps the limits can be too hopeful by 0.7 eV or more."}, "notes": ["The limits are from vacancies of Ba, Se and S; interstitial Ba, Se and S; the antisites S on Ba, Se on Ba, Ba on S and Ba on Se. Net charges are in brackets, with any spin. With its electrons paired, each is taken at its usual charges, or, if it has none, at growing charges of both signs, up to one that is too great for it, and beyond 4 only as far as its ions' full charges lead. Unpaired electrons are tried where one of those states has a level for them. A listed state needn't be the defect's stable one anywhere in the gap, and at a high charge may include carriers that the host traps beside it. The supercell has 48 atoms, and its images lie 12.1 Å apart. There, at one mean-value k-point, away from Γ, VASP relaxed 103 defect structures with PBEsol, and then, with r²SCAN+rVV10, each defect's best at each charge that it held. A relaxation stops, often at its first step in the second functional, once it is predicted to gain under 4 meV more in the first or 8 meV in the second, and that gain is counted. One that runs out of steps may have up to 50 meV left. The size correction (after Kumagai and Oba) uses a static permittivity of 12.7.", "A limit is the Fermi level at which the first of these native defects costs nothing, and says nothing of whether a dopant dissolves or is shallow.", "The remaining notes are on the crystal's structure and ground state.", "The gap in r²SCAN+rVV10 is typically 20 to 30% too narrow, by our tests."], "caution": "Some of these results are doubtful; see the notes after them.", "values": {"host_band_gap_eV": 2.99, "p_type_limit_above_valence_band_eV": -0.13, "n_type_limit_below_conduction_band_eV": -1.51, "growth_for_these_limits": "the best for each doping"}, "structure": {"cell": {"a": 9.118, "b": 12.894, "c": 4.558}, "sites": [["Ba", "4g", 0.2446, 0, 0], ["Ba", "4j", 0, 0.2473, 0.5], ["Se", "2c", 0.5, 0, 0.5], ["S", "2d", 0, 0, 0.5], ["S", "4e", 0.25, 0.25, 0]], "relaxed_in": "r²SCAN+rVV10", "starting_structure": "a calculated one from the Alexandria database"}, "ground_state": {"method": "r²SCAN+rVV10", "program": "our DFT code", "energy_above_hull_meV_per_atom": 5, "magnetic_order": "none"}, "notes_on_the_results": {"notes": ["Aligned by the mean electrostatic potential, HSE06's valence-band top lies 0.37 eV below r²SCAN+rVV10's, and its conduction-band bottom 0.29 eV above r²SCAN+rVV10's, whose gap is 2.33 eV with the supercell's settings. The chemical potentials are bounded by the crystal's competing phases, calculated in our DFT code with r²SCAN+rVV10 at 0 K. Any lower form of its own formula is ignored. These energies put the crystal 5 meV per atom above its competing phases of other formulas, which is within the functional's error, so it is taken as level with them, which narrows the chemical potentials' range or fixes them.", "p-type limit: −0.13 eV, counted from the valence-band top into the gap, and so inside the band. Only with the Fermi level there would Se on Ba (2+) and the Se vacancy (2+) cost nothing. In a gap this wide, the error in that edge leaves it open whether p-type doping is hindered. This is with chemical potentials, counted from the elements at 0 K, of −4.60 eV for Ba, −0.19 eV for Se and −0.30 eV for S, in equilibrium with solid BaS from the Materials Project and solid BaSe from the Materials Project.", "In that growth, with the Fermi level at the valence-band top, the formation energies, in the order in which the donors would pin it, are 0.26 eV for Se on Ba (2+), 0.26 eV for the Se vacancy (2+), 0.30 eV for the S vacancy (2+), 0.75 eV for S on Ba (2+), 3.21 eV for Ba on S (4+), 3.35 eV for Ba on Se (4+), 1.13 eV for Se on Ba (+, spin 1/2), 2.66 eV for interstitial Ba (2+), 1.33 eV for S on Ba (+, spin 1/2), 4.50 eV for Ba on S (3+, spin 1/2), 4.54 eV for Ba on Se (3+, spin 1/2), 1.87 eV for the Se vacancy (+, spin 1/2), 6.67 eV for Ba on S (2+, spin 1), 6.72 eV for Ba on Se (2+, spin 1), 5.34 eV for interstitial Ba (+, spin 1/2), 9.49 eV for Ba on S (+, spin 1/2) and 9.77 eV for Ba on Se (+, spin 1/2). Se on Ba (2+) has 2 S at 2.24 Å and 1 Se at 2.46 Å, where Ba had 5 S at 3.19 to 3.22 Å and 1 Se at 3.26 Å (of which 3 S are now 3.53 to 3.64 Å away), and lies 0.5 Å off the site, and 2 S atoms have moved 0.7 Å towards the defect's site.", "n-type limit: −1.51 eV, counted from the conduction-band bottom into the gap, and so inside the band. Only with the Fermi level there would Ba on Se (3−, spin 1/2) and the Ba vacancy (2−) cost nothing. This is with chemical potentials, counted from the elements at 0 K, of −0.14 eV for Ba, −4.65 eV for Se and −4.75 eV for S, in equilibrium with solid BaS from the Materials Project and solid BaSe from the Materials Project.", "In that growth, with the Fermi level at the conduction-band bottom, the formation energies, in the order in which the acceptors would pin it, are 4.54 eV for Ba on Se (3−, spin 1/2), 3.03 eV for the Ba vacancy (2−), 4.64 eV for Ba on S (3−, spin 1/2), 3.24 eV for Ba on Se (2−), 3.39 eV for Ba on S (2−), 8.65 eV for S on Ba (4−), 8.79 eV for Se on Ba (4−), 4.84 eV for interstitial S (2−), 8.24 eV for Se on Ba (3−, spin 1/2), 8.30 eV for S on Ba (3−, spin 1/2), 5.74 eV for interstitial Se (2−), 3.23 eV for Ba on Se (−, spin 1/2), 3.33 eV for Ba on S (−, spin 1/2), 7.53 eV for S on Ba (2−), 7.62 eV for Se on Ba (2−), 5.24 eV for the Ba vacancy (−, spin 1/2), 5.60 eV for interstitial S (−, spin 1/2), 6.11 eV for interstitial Se (−, spin 1/2), 9.42 eV for Se on Ba (−, spin 1/2) and 9.48 eV for S on Ba (−, spin 1/2). Where a defect costs more at a greater charge, by these energies it never takes that charge with the Fermi level in the gap. Ba on Se (3−, spin 1/2) has 6 Ba at 3.33 to 3.41 Å, where Se had 6 Ba at 3.26 Å.", "HSE06 often falls short in a gap this wide. DD-RSH-CAM, a hybrid whose exact exchange follows the crystal's screening in r²SCAN, puts the band edges 3.7 eV apart, by our DFT code and without spin–orbit coupling. With its edges in place of HSE06's, the same defects would give a p-type limit of 0.28 eV. In our tests on four oxides and nitrides, published n-type limits lay within about 0.2 eV of DD-RSH-CAM's, and three p-type ones between the two hybrids'.", "S on Ba (4+), S on Ba (3+), Se on Ba (4+) and Se on Ba (3+) are left out, since each doesn't hold that charge here, and takes electrons from the valence band or from distant atoms. The S vacancy (2−), the S vacancy (−), the Se vacancy (2−), the Se vacancy (−), Ba on S (4−) and Ba on Se (4−) are left out, since each doesn't hold that charge here, and gives electrons to the conduction band or to distant atoms. Whether a defect holds a charge was tested only in PBEsol or r²SCAN, so a state that is left out might be held with the Fermi level between r²SCAN's band edge and HSE06's. Both limits lie beyond r²SCAN's own band edges, so such a state could pin the Fermi level sooner. A hole or an electron in a wide orbital that is made of a band's own states is taken to move with that band's edge from r²SCAN to HSE06. The formation energies above include that change, which is 0.29 eV for interstitial Ba (+, spin 1/2), 0.29 eV for Ba on S (+, spin 1/2), 0.58 eV for Ba on Se (+, spin 1/2), 0.58 eV for Ba on S (3−, spin 1/2) and 0.58 eV for Ba on Se (3−, spin 1/2). Far inside a band, a charge state that wasn't calculated can form first. So may one that the defect doesn't hold at the band's edge. Such a limit can therefore be too hopeful, by up to about 1 eV."]}, "run_times": {"this_property": ["Our DFT code, r²SCAN single point, 2 runs (8 atoms): 7 s (32 k-points) and 11 s (128 k-points) on 4 vCPUs (AMD EPYC).", "Our DFT code, r²SCAN single point with band energies, 2 runs (8 atoms, 32 k-points): 9 s (bands at 15 k-points) and 15 s (bands at 63 k-points) on 4 vCPUs (AMD EPYC).", "Our DFT code, HSE06 single point with band energies (8 atoms, 45 k-points, bands at 3 k-points): 53 s on 16 vCPUs (Intel Xeon).", "Our DFT code, r²SCAN single point with band energies (8 atoms, 105 k-points, bands at 4 k-points): 14 s on 4 vCPUs (Intel Xeon).", "Our DFT code, r²SCAN DFPT Γ-point phonons, permittivity and Born charges with their ground state (8 atoms, 54 k-points, further k-points of its own for the field's response): 37 s on 16 vCPUs (Intel Xeon).", "pydefect, finite-size charge corrections, 148 runs: 1 to 4 s each on 4 vCPUs, summing to 5.8 min.", "Our DFT code, r²SCAN DFPT permittivity and Born charges with their ground state (8 atoms, 54 k-points, further k-points of its own for the field's response): 15 s on 16 vCPUs (AMD EPYC).", "Our DFT code, RPA@r²SCAN dielectric matrix at one q-point with its ground state (8 atoms, 2 k-points, 1,118 empty bands, 150 eV screening cutoff): 30 s on 16 vCPUs (Intel Xeon).", "Our DFT code, DD-RSH-CAM single point (8 atoms, 45 k-points): 60 s on 16 vCPUs (Intel Xeon).", "Our DFT code, DD-RSH-CAM's screened stand-in single point with band energies (8 atoms, 45 k-points, bands at 3 k-points): 95 s on 16 vCPUs (Intel Xeon).", "Its runs, timed or not, include those on the perfect crystal, and any on an element, but not those behind its hull of competing phases."]}}